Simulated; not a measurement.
{"formula": "Cs2W3O9(TeO3)", "space_group": "P6_3", "property": "the elastic constants, and the bulk, shear and Young's moduli", "method": {"name": "small strains, starting from the crystal as relaxed in r²SCAN", "program": "VASP 6.6.1", "run_in": "r²SCAN", "as_run": ["VASP strained the relaxed crystal, in r²SCAN."], "by_quantity": ["bulk modulus: r²SCAN, Hill's mean"], "in_general": "The cell is strained slightly along each independent direction, its atoms are relaxed, and the elastic constants are read from the stresses, in the ground state's own method and magnetic order. The moduli are Hill's means for a dense polycrystal at 0 K. They say how a perfect crystal gives at first, and nothing of when it yields or breaks. Our DFT code, VASP or ABINIT gives the forces and stresses, and our own scripts fit the constants to them. Outside our DFT code they also relax the atoms, and they correct VASP's stress for its cutoff."}, "notes": ["VASP strained the relaxed crystal, in r²SCAN."], "caution": "Some of these results are doubtful; see the notes after them.", "values": {"bulk_modulus_in_GPa": 58, "shear_modulus_in_GPa": 30, "Young's_modulus_in_GPa": 77}, "structure": {"cell": {"a": 7.337, "c": 12.553}, "sites": [["Cs", "2b", "1/3", "2/3", 0], ["Cs", "2b", "1/3", "2/3", 0.3604], ["W", "6c", 0.1479, 0.3382, 0.6662], ["Te", "2a", 0, 0, 0.4309], ["O", "6c", 0.0901, 0.5483, 0.6297], ["O", "6c", 0.1217, 0.2479, 0.1748], ["O", "6c", 0.127, 0.8664, 0.5025], ["O", "6c", 0.1934, 0.3869, 0.8025]], "relaxed_in": "r²SCAN", "starting_structure": "a measured one from the Crystallography Open Database"}, "notes_on_the_results": {"notes": ["Elastic constants in GPa (atoms relaxed under strains of about 1%, x along a and y in the plane of a and b): C₁₁ = 162, C₁₂ = 65.1, C₁₃ = 29.4, C₃₃ = 49.9, C₄₄ = 19.0.", "A polycrystal, by Hill's mean: bulk modulus 57.5 GPa, shear modulus 30.2 GPa, Young's modulus 77.0 GPa, Poisson's ratio 0.28. The crystal is so anisotropic that the mean is only a rough guide, since Reuss's and Voigt's bounds put the bulk modulus between 45.9 and 69.1 GPa."]}, "run_times": {"this_calculation": ["The learned potential PET-OMat, finite-difference Hessian to precondition DFT's relaxation, 5 runs (36 atoms): 10 to 25 s each on 4 vCPUs (Intel Xeon), summing to 86 s.", "VASP, r²SCAN relaxation in a fixed cell for the elastic constants, 3 runs (36 atoms, 48 k-points): from 15 min (3 steps) to 38 min (6 steps) on 16 vCPUs (AMD EPYC), summing to 89 min.", "VASP, r²SCAN relaxation in a fixed cell for the elastic constants, 2 runs (36 atoms, 48 k-points): 59 min (12 steps) and 95 min (10 steps) on 32 vCPUs (AMD EPYC).", "Together these used 106 vCPU-hours."]}}